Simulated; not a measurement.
{"material": "Fm-3m LaTe(100) on I4₁/amd YSi₂(001)", "family": "joints between two conductors", "design": {"substrate": "YSi2", "film": "LaTe", "fit": 1}, "method": "One abrupt interface between two stoichiometric slabs in vacuum, at 0 K, with the film strained to the substrate. Indices are on the axes of each space group's standard setting. Each crystal was relaxed beforehand in r²SCAN+rVV10 in VASP. The learned potential PET-MAD ranked its faces and endings, and with D3 chose the arrangement, and but for magnetic metals and some other magnets set the film's thinning and inner displacements and each slab's far face, which DFT holds as they are. r²SCAN+rVV10 in our DFT code (PAW, 480 eV, dipole correction) relaxed up to 6 Å on each side of the interface, and the same atoms of each slab alone, for up to three pairs of endings. The values are those of the pair with the highest work of separation less the cost of its two cuts, which is the potential's less what the bare slabs gain in DFT.", "check_against_measurements": {"summary": "The works were compared with published values for 30 pairs. The 6 pairs of solid elements, whose values rest on estimated surface energies, were 0.27 J/m² off (root mean square), but the 24 of a metal on a carbide, nitride or boride, mostly measured as liquid drops and then raised by 28% (the median by which the solid metals' calculated surface energies exceed their liquids' measured surface tensions), were 1.3 J/m² too high on average, and their differences hardly beat predicting none (1.15 against 1.26 J/m²). The work functions of 41 faces, nearly all of elements, were 0.31 eV off, and 0.11 eV too low on average. Works between other compounds, and the distance, are unchecked. About a fifth of the library was added after this comparison: most of its magnets, ordered alloys and semimetals, every crystal of over 24 atoms, and those with Pr, Nd or a noble gas.", "properties": {"work of separation": {"bar": "missed, with an error in a change of 1.18 J/m², against a bar of 0.45 and 1.44 for predicting no change", "least_change_taken_as_resolved": "1.45 J/m²"}, "contact potential": {"bar": "missed, with an error in a change of 0.41 eV, against a bar of 0.30 and 0.82 for predicting no change", "least_change_taken_as_resolved": "0.45 eV"}}}, "warnings": ["Nothing tests how far the two crystals would react in time, or whether this interface could be grown. Other faces, endings or oxygen contents can give very different values."], "caution": "Some of these results are doubtful; see the notes after them.", "substrate": {"formula": "YSi2", "space_group": "I4_1/amd", "lattice_lengths_A": [3.953, 3.953, 14.593], "face": "(001)", "cells_in_the_ending": 1, "outer_planes_before_relaxing": "Si, Y at 1.2 Å, Si at 2.4 Å", "on_the_relaxed_bare_face": "each element's outermost atom lies at a depth of 0.0 Å for Si and 1.1 Å for Y", "bare_work_function_eV": 4.53}, "film": {"formula": "LaTe", "space_group": "Fm-3m", "lattice_lengths_A": [6.466, 6.466, 6.466], "face": "(100)", "cells_in_the_ending": 1, "outer_planes_before_relaxing": "LaTe, LaTe at 3.2 Å", "on_the_relaxed_bare_face": "each element's outermost atom lies at a depth of 0.0 Å for Te and 0.6 Å for La", "note": "The lattice lengths are the unstrained crystal's, and the bare levels the strained film's.", "bare_work_function_eV": 3.15}, "fit": "4 cells of LaTe(100) on 5 of YSi₂(001), with [01-1] along [2-10], in 78.1 Å² and 92 atoms; the film is strained by −3.4% and −3.4% in the plane and +0.8% along its normal", "values": {"work_of_separation_J_per_m2": 1.31, "shortest_distance_across_A": 2.89, "contact_potential_eV": -1.38}, "standard_errors": {}, "definitions": {"work_of_separation_J_per_m2": "The energy to part the interface into two relaxed slabs, with the film still strained.", "shortest_distance_across_A": "The shortest distance between an atom of the substrate and one of the film.", "contact_potential_eV": "The film's work function less the substrate's, on the bare faces that join."}, "search": ["the learned potential PET-MAD, with D3's dispersion, relaxed 32 placings, and has a work of separation of 1.30 J/m² for this one", "YSi₂ ends, before relaxing and in one cell of its face, in Si, Y at 1.2 Å, Si at 2.4 Å", "LaTe ends, before relaxing and in one cell of its face, in LaTe, LaTe at 3.2 Å"], "other_endings": [], "bonding": "shortest distance across 2.89 Å (La–Si, the film's atom first); contacts within 1.17 times their covalent radii and 0.7 Å of both atoms' shortest: La–Si 11.5 per nm² at 2.89–3.32 Å, La–Y 1.3 per nm² at 3.39 Å", "structure": {"cell_A": [[3.953, 7.905, 0.0], [-7.905, 3.953, 0.0], [0.0, 0.0, 40.32]], "symbols": "Si Y Si Si Y Si Si Y Si Si Y Si Si Y Si Si Y Si Si Y Si Si Y Si Si Y Si Si Y Si Si Y Si Si Y Si Si Y Si Si Y Si Si Y Si Si Y Si Si Y Si Si Y Si Si Y Si Si Y Si La Te La Te La Te La Te La Te La Te La Te La Te La Te La Te La Te La Te La Te La Te La Te La Te", "substrate_atoms": 60, "positions_from_the_learned_potential_A": [[-1.97, 3.95, 7.14], [-3.95, 5.93, 8.23], [-1.97, 3.95, 9.43], [-1.97, 5.93, 10.68], [-3.95, 3.95, 11.87], [-1.98, 5.93, 12.98], [-3.95, 5.93, 14.24], [-1.97, 3.96, 15.37], [-4.01, 5.9, 16.55], [-3.98, 3.92, 17.8], [-1.98, 5.93, 18.63], [-0.09, 7.87, 20.12], [-1.97, 7.9, 7.14], [-3.95, 9.88, 8.23], [-1.97, 7.9, 9.43], [-1.97, 9.88, 10.68], [-3.95, 7.9, 11.87], [-1.98, 9.88, 12.98], [-3.95, 9.88, 14.24], [-1.98, 7.9, 15.37], [-3.95, 9.85, 16.57], [-4.0, 7.87, 17.79], [-2.0, 9.89, 18.94], [-3.88, 4.0, 20.12], [-5.93, 3.95, 7.14], [0.0, 1.97, 8.23], [-5.93, 3.95, 9.43], [-5.93, 5.93, 10.68], [-3.95, 11.86, 11.87], [-5.93, 5.93, 12.98], [0.0, 1.98, 14.24], [-5.95, 3.95, 15.37], [0.0, 2.0, 16.57], [3.94, 7.9, 17.73], [-5.96, 5.92, 18.95], [-3.92, 7.82, 20.12], [-5.93, 7.9, 7.14], [0.0, 5.93, 8.23], [-5.93, 7.9, 9.43], [1.98, 5.93, 10.68], [-0.0, 3.95, 11.87], [1.98, 5.93, 12.98], [0.0, 5.93, 14.24], [1.97, 3.95, 15.36], [0.06, 5.95, 16.55], [0.03, 3.98, 17.8], [1.99, 5.94, 18.94], [3.94, 7.9, 19.99], [1.98, 7.9, 7.14], [0.0, 9.88, 8.23], [1.98, 7.9, 9.43], [-1.97, 1.97, 10.68], [-0.0, 7.9, 11.87], [-1.98, 1.98, 12.98], [-3.95, 1.98, 14.24], [1.99, 7.91, 15.36], [-3.95, 1.98, 16.56], [0.01, 7.93, 17.8], [-1.97, 1.97, 18.94], [-0.05, 4.04, 20.12], [-1.0, 2.99, 32.68], [-3.96, 2.0, 33.18], [-3.96, 2.0, 29.8], [-0.99, 2.98, 29.58], [-1.0, 2.99, 26.44], [-3.96, 1.99, 26.35], [-3.96, 1.99, 22.46], [-1.04, 3.03, 23.27], [0.98, 6.94, 32.68], [-1.98, 5.95, 33.18], [-1.98, 5.95, 29.8], [0.98, 6.94, 29.58], [0.97, 6.93, 26.44], [-1.98, 5.95, 26.43], [-1.99, 5.95, 21.98], [0.94, 6.89, 23.27], [-4.95, 4.96, 32.68], [-0.01, 0.02, 33.18], [-0.01, 0.02, 29.8], [-4.95, 4.96, 29.58], [-4.94, 4.96, 26.45], [-0.01, 0.02, 26.35], [-0.01, 0.03, 22.84], [-4.91, 5.0, 23.27], [-2.97, 8.92, 32.68], [1.97, 3.98, 33.18], [1.97, 3.97, 29.8], [-2.97, 8.91, 29.58], [-2.97, 8.9, 26.44], [1.97, 3.97, 26.35], [1.97, 3.97, 22.48], [-2.93, 8.87, 23.26]], "relaxed_positions_A": [[-1.97, 3.95, 7.14], [-3.95, 5.93, 8.23], [-1.97, 3.95, 9.43], [-1.97, 5.93, 10.68], [-3.95, 3.95, 11.87], [-1.98, 5.93, 12.98], [-3.95, 5.93, 14.24], [-1.97, 3.96, 15.4], [-4.0, 5.9, 16.54], [-3.96, 3.94, 17.79], [-1.98, 5.93, 18.6], [-0.09, 7.88, 20.1], [-1.97, 7.9, 7.14], [-3.95, 9.88, 8.23], [-1.97, 7.9, 9.43], [-1.97, 9.88, 10.68], [-3.95, 7.9, 11.87], [-1.98, 9.88, 12.98], [-3.95, 9.88, 14.24], [-1.99, 7.9, 15.4], [-3.96, 9.87, 16.57], [-3.99, 7.88, 17.77], [-2.01, 9.89, 18.85], [-3.86, 3.99, 20.1], [-5.93, 3.95, 7.14], [0.0, 1.97, 8.23], [-5.93, 3.95, 9.43], [-5.93, 5.93, 10.68], [-3.95, 11.86, 11.87], [-5.93, 5.93, 12.98], [0.0, 1.98, 14.24], [-5.95, 3.95, 15.41], [0.0, 1.99, 16.58], [3.95, 7.91, 17.76], [-5.95, 5.91, 18.86], [-3.92, 7.81, 20.07], [-5.93, 7.9, 7.14], [0.0, 5.93, 8.23], [-5.93, 7.9, 9.43], [1.98, 5.93, 10.68], [0.0, 3.95, 11.87], [1.98, 5.93, 12.98], [0.0, 5.93, 14.24], [1.97, 3.95, 15.39], [0.05, 5.96, 16.54], [0.03, 3.98, 17.77], [1.99, 5.95, 18.86], [3.95, 7.9, 20.02], [1.98, 7.9, 7.14], [0.0, 9.88, 8.23], [1.98, 7.9, 9.43], [-1.97, 1.97, 10.68], [0.0, 7.9, 11.87], [-1.98, 1.98, 12.98], [-3.95, 1.98, 14.24], [2.0, 7.91, 15.41], [-3.95, 1.98, 16.56], [0.0, 7.93, 17.79], [-1.95, 1.97, 18.85], [-0.04, 4.05, 20.07], [-1.0, 2.99, 32.73], [-3.96, 2.0, 33.23], [-3.96, 1.99, 29.84], [-0.99, 2.98, 29.63], [-1.0, 2.99, 26.51], [-3.96, 1.99, 26.31], [-3.96, 1.99, 22.41], [-1.05, 3.03, 23.29], [0.98, 6.94, 32.73], [-1.98, 5.95, 33.23], [-1.98, 5.95, 29.84], [0.98, 6.93, 29.63], [0.97, 6.93, 26.51], [-1.98, 5.95, 26.42], [-1.98, 5.94, 21.99], [0.93, 6.87, 23.27], [-4.95, 4.96, 32.73], [-0.01, 0.02, 33.23], [-0.01, 0.02, 29.84], [-4.95, 4.96, 29.63], [-4.94, 4.96, 26.51], [-0.01, 0.02, 26.33], [-0.01, 0.02, 22.92], [-4.89, 5.01, 23.27], [-2.97, 8.91, 32.73], [1.97, 3.97, 33.23], [1.97, 3.97, 29.84], [-2.97, 8.91, 29.63], [-2.97, 8.9, 26.51], [1.97, 3.97, 26.33], [1.97, 3.97, 22.36], [-2.92, 8.86, 23.28]], "largest_force_eV_per_A": 0.031}, "notes_on_the_results": {"warnings": ["The joined cell has rearranged, moving an atom of La in LaTe by 1.2 Å, and another search could end elsewhere."]}, "run_times": ["structure search with the learned potential PET-MAD and D3 (92 atoms): 112 s on 16 vCPUs (AMD EPYC).", "r²SCAN+rVV10 relaxation of a slab in our DFT code, 3 runs (32 to 92 atoms): 39 to 233 s each on 16 vCPUs (AMD EPYC, Intel Xeon).", "r²SCAN+rVV10 single point of a slab in our DFT code, 3 runs (32 to 92 atoms): 56 to 172 s each on 16 vCPUs (AMD EPYC, Intel Xeon)."]}